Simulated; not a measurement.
{"formula": "GaTe", "space_group": "C2/m", "property": "the electronic and static permittivities, Born charges and optical vibrations at Γ", "method": {"name": "the dielectric response, starting from the crystal as relaxed in PBE", "program": "our DFT code", "run_in": "PBE", "as_run": ["Our DFT code calculated the response to a field and the vibrations at Γ by perturbation theory in PBE, for the relaxed crystal. The k-mesh may be coarse for the vibrations. It wasn't refined further, since a small error in their forces would change the static permittivity by under 4%."], "by_quantity": ["birefringence: PBE, of the electrons alone, at long wavelengths; in size", "refractive index: PBE, of the electrons alone, at long wavelengths"], "in_general": "Perturbation theory gives the electronic permittivity and, except in most magnets, the Born charges. Where it can't take the ground state's functional, another stands in. Harmonic vibrations give the ions' part. Against measurements, r²SCAN's electronic permittivity was typically 5% off (HSE06's 2%), at worst 31% high or 66% low, and the top frequency 3%. Across 120 crystals, r²SCAN's static permittivity was typically 4% off below 20, and 21% above. Our DFT code gives the electrons' response and force constants. A repeat uses VASP. Our own scripts take slopes where runs give only forces or Berry phases, impose symmetry and sum rules, find the modes, and apply Gonze and Lee's formulas.", "caveats": ["In our tests r²SCAN's ε∞ was 7% above measurement in GaAs, but 29% in Cu₂O, whose band edge has d states."]}, "notes": ["Our DFT code calculated the response to a field and the vibrations at Γ by perturbation theory in PBE, for the relaxed crystal. The k-mesh may be coarse for the vibrations. It wasn't refined further, since a small error in their forces would change the static permittivity by under 4%."], "caution": "Some of these results are doubtful; see the notes after them.", "values": {"electronic_permittivity": 8.07, "static_permittivity": 10.3, "refractive_index": 2.841, "birefringence": 0.718, "lowest_optical_vibration_at_Γ_in_cm⁻¹": 37, "highest_vibration_at_Γ_without_the_longitudinal_shift_in_cm⁻¹": 269, "highest_vibration_at_Γ_with_the_longitudinal_shift_in_cm⁻¹": 269}, "structure": {"cell": {"a": 18.996, "b": 4.14, "c": 11.141, "beta": 109.45}, "sites": [["Ga", "4i", 0.0619, 0, 0.0844], ["Ga", "4i", 0.2651, 0, 0.6942], ["Ga", "4i", 0.3592, 0, 0.5869], ["Te", "4i", 0.0468, 0, 0.3192], ["Te", "4i", 0.3307, 0, 0.3341], ["Te", "4i", 0.3515, 0, 0.9407]], "relaxed_in": "PBE", "starting_structure": "a measured one from the Crystallography Open Database"}, "notes_on_the_results": {"notes": ["Electronic permittivity ε∞, with the ions held: 9.42 along b, and from 5.53 to 9.27 in the plane of a and c, with a mean of 8.07. Well below the gap and above the vibrations, the mean gives a refractive index of 2.841, and the birefringence is 0.718. Light that passes straight through the layers has indices of 3.045 and 3.069, which differ by 0.024. In PBE, whose gaps are usually too narrow, the least direct gap is only 1.28 eV, so the index and the figures that follow from it may be too large. In our tests r²SCAN's ε∞ was 7% above measurement in GaAs, but 29% in Cu₂O, whose band edge has d states.", "Born charges in e, as means over directions: Ga1 +1.68 (principal values +0.62, +2.17 and +2.27), Ga2 +1.69 (principal values +0.50, +2.19 and +2.38), Ga3 +1.65 (principal values +0.52, +2.22 and +2.22), Te1 −1.64 (principal values −2.25, −2.12 and −0.56), Te2 −1.63 (principal values −2.32, −2.02 and −0.55), Te3 −1.75 (principal values −2.52, −2.20 and −0.53).", "Static permittivity, with the ions free and the cell held: 12.4 along b, and from 5.70 to 12.8 in the plane of a and c, with a mean of 10.3. For a field straight across the layers it is 5.70. Of the 2.24 that the ions add to the mean, 0.98 comes from the vibration at 164 cm⁻¹ (kinetic energy 65% Ga and 35% Te), 0.62 from that at 132 cm⁻¹ (50% Ga and 50% Te) and 0.31 from that at 187 cm⁻¹ (72% Ga and 28% Te). The polar vibrations' mean frequency, weighted by what each adds and taken over inverse squares, is 152 cm⁻¹. That leaves out those under 103 cm⁻¹, which together add only 0.07.", "Optical vibrations at Γ, without the longitudinal shift, run from 37 to 269 cm⁻¹, and number 33. The lowest one's kinetic energy is 66% Te and 34% Ga, and the highest one's 93% Ga. With the field that a long polar wave brings, the polar vibrations reach 261 cm⁻¹ at most, so the highest frequency is still the 269 of one that isn't polar."], "on_the_method": {"caveats": ["In PBE, whose gaps are usually too narrow, the least direct gap is only 1.28 eV, so the index and the figures that follow from it may be too large."]}}, "run_times": {"this_calculation": ["Our DFT code, PBE DFPT Γ-point phonons, permittivity and Born charges with their ground state (12 atoms, 60 k-points, 336-point k-mesh for the field's response in a reduced basis): 22 min on 16 vCPUs (Intel Xeon)."]}}